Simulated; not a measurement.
{"formula": "K2Ag2ZrSe4", "space_group": "C222", "property": "spin–orbit splittings at the band edges", "method": {"name": "r²SCAN with spin–orbit coupling", "program": "dft", "known_error": "In our tests on 11 semiconductors with no atom heavier than tellurium, r²SCAN's split-off energies were typically 5% under the measured ones (in Carrier and Wei, arXiv:cond-mat/0403409), while its gaps are usually too narrow, and its spin splittings have had only one test against measurement (Sakano et al., arXiv:1205.3005)."}, "notes": ["The bands, and so the gap, were made self-consistent with spin–orbit coupling, with no atom moved.", "Coordinates of k are in the reciprocal axes of the conventional cell.", "The remaining notes are on the crystal's structure and ground state.", "r²SCAN+rVV10 puts Cu's and Ag's filled d levels too high, so such a compound's gap is typically 0.6 to 1.1 eV too narrow, and can close."], "structure": {"cell": {"a": 6.131, "b": 13.587, "c": 6.113}, "sites": [["K", "4k", 0.25, 0.25, 0.2605], ["Ag", "2a", 0, 0, 0], ["Ag", "2c", 0.5, 0, 0.5], ["Zr", "2b", 0, 0.5, 0], ["Se", "8l", 0.235, 0.3864, 0.7652]], "relaxed_in": "r²SCAN+rVV10", "starting_structure": "a calculated one from the Open Quantum Materials Database"}, "values": {"r²SCAN_gap_without_the_coupling_eV": 1.98, "r²SCAN_gap_with_the_coupling_eV": 1.98, "valence_top_at": "zone-boundary point k = (0, 0, 0.5)", "conduction_bottom_at": "Γ", "valence_spin_splitting_meV": 0, "valence_spin_splitting_coefficient_α_eV_Å": 0.06, "conduction_spin_splitting_meV": 0, "conduction_spin_splitting_coefficient_α_eV_Å": "under 0.05"}, "ground_state": {"method": "r²SCAN+rVV10", "program": "dft", "energy_above_hull_meV_per_atom": 27, "magnetic_order": "none"}, "notes_on_the_results": {"notes": ["Without the coupling, neither edge is a threefold level that lies clear of the other bands, so no split-off energy is given.", "Spins at the valence edge: the band's two branches lie within 1 meV of each other. Near the zone-boundary point k = (0, 0, 0.5) they part by 2αk, with a linear coefficient α of 0.06 eV Å across [0 0 1] and next to nothing along it. The spins point towards the point or away from it, in a radial pattern. Their component along any one axis makes up at most 54% of their squared length, with each direction of k weighted by its splitting squared. Rashba's pattern makes up 0% of the spins' squared length, with the same weights.", "Spins at the conduction edge: the band's two branches lie within 1 meV of each other. Near Γ they have no splitting that is linear in k, or one with a coefficient under 0.05 eV Å. The fit gives about 0.030, which is too small to be resolved here."]}, "run_times": {"this_property": ["r²SCAN single point, 2 runs (9 atoms): 12 s (36 k-points) and 22 s (144 k-points) on 4 vCPUs (Intel Xeon).", "r²SCAN single point with band energies, 3 runs (9 atoms, 36 k-points): from 14 s (bands at 7 k-points) to 47 s (bands at 64 k-points) on 4 vCPUs (Intel Xeon), summing to 84 s.", "r²SCAN+SOC single point with band energies (9 atoms, 36 k-points, with a search for the band edges over many further k-points): 66 s on 16 vCPUs (Intel Xeon).", "Together these used 25 vCPU-minutes."]}}